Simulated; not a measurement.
{"formula": "Zn2PuBr8", "space_group": "C2/m", "property": "refractive index and optical absorption", "method": {"name": "r²SCAN+rVV10 by independent particles, moved to HSE06's gap, without excitons, local fields, phonons or spin–orbit coupling", "program": "dft", "known_error": "We have no test on magnets, and in our tests on 54 other crystals with direct gaps over 1.2 eV, it missed the refractive index measured below the gap by 3% on average."}, "notes": ["Spin–orbit coupling, which is left out, splits a partly filled f shell, and may change the gap and this spectrum markedly.", "The onsets share the error of HSE06's gap. We have no test on such magnets, and in our tests on four magnetic dioxides of actinides HSE06 missed the measured gap by 0.3 eV on average.", "The remaining notes are on the crystal's structure and ground state.", "A partly filled 5f shell has several states in r²SCAN, and a calculation can end in one that is up to 0.1 eV per atom above the lowest, with another gap and another ranking of the magnetic orders.", "r²SCAN puts the filled 5f levels of plutonium too high and the empty ones too low, so the real gap may be much wider than r²SCAN's, as it was by 1.5 to 2 eV in our tests of three dioxides.", "The ground state's two gaps alone don't show whether spin–orbit coupling has inverted the bands.", "r²SCAN+rVV10 can choose the wrong magnetic order, or give one to a crystal that really has none."], "caution": "Some of these results are doubtful; see the notes after them.", "values": {"refractive_index_at_long_wavelengths": 2.16, "electronic_permittivity": 4.68, "refractive_index_at_589_nm": 1.93, "refractive_index_at_589_nm_by_polarisation": {"along b": 1.79, "at 29° from c": 1.79, "at 32° from a": 2.18}, "birefringence_at_long_wavelengths": 0.208, "birefringence_at_589_nm": 0.391, "abbe_number": null, "onset_of_direct_absorption_at_1_per_μm_eV": 1.14, "onset_above_band_gap_eV": 0.06, "onset_of_direct_absorption_at_10_per_μm_eV": 1.42, "direct_absorption_at_589_nm_per_μm": 1.5, "efficiency_of_an_ideal_solar_cell_0.5_μm_thick_by_direct_absorption_percent": 29.3}, "structure": {"cell": {"a": 13.542, "b": 7.832, "c": 6.501, "beta": 92.99}, "sites": [["Zn", "4i", 0.1854, 0, 0.6253], ["Pu", "2a", 0, 0, 0], ["Br", "4i", 0.1739, 0, 0.2466], ["Br", "4i", 0.3487, 0, 0.7353], ["Br", "8j", 0.0828, 0.2377, 0.7427]], "relaxed_in": "r²SCAN+rVV10", "starting_structure": "a calculated one from the Alexandria database"}, "ground_state": {"method": "r²SCAN+rVV10", "program": "dft", "energy_above_hull_meV_per_atom": 77, "magnetic_order": "antiferromagnetic", "kind_of_order_is_decided_in_this_method": false}, "notes_on_the_results": {"notes": ["Every transition is moved up by 0.82 eV, which makes the least direct gap 1.08 eV, as in HSE06. That is also its band gap.", "The transition across r²SCAN+rVV10's least direct gap is forbidden or nearly so: its Kane energy 2|p|²/m is under 0.01 eV. No transition at that point up to 3.0 eV higher has a mean Kane energy of 1 eV.", "Some polarisation reaches 1 per μm at 1.10 eV, and at 1.30 eV all of them do, a spread of 0.20 eV. The first polarisation lies along b and the last at 8° from a, 90° apart.", "Up to 8 eV, the mean ε₂, smoothed by 0.1 eV, has 7 peaks, of which the lowest in energy and the most prominent are 3.0 at 1.5 eV, 2.2 at 1.8 eV, 1.2 at 3.1 eV and 3.6 at 7.6 eV.", "Light of 589 nm lies above the direct gap, so the index there is the real part of a complex one, which we haven't tested and which can change fast with the wavelength. The mean index rises by 0.2395 from 656 to 486 nm, for an Abbe number of 3.9, which doesn't count, since the crystal absorbs at or near those wavelengths.", "Sunlight (AM1.5G) offers 44.7 mA/cm² above the band gap of 1.08 eV, of which a film 500 nm thick on a mirror, with no reflection at its front, absorbs 40.7. With only the radiative loss of a perfect absorber with that gap, a film's efficiency would be 29.3%. That is as uncertain as the absorption near the edge.", "The shift exceeds the gap that it corrects, so the strength of the absorption near the edge is uncertain. Where that absorption is strong, the index is uncertain too, even at long wavelengths. In a magnet one shift for all transitions is crude, and those within an ion's own shell, which colour many such crystals, are missing. Local fields would lower the index and the absorption most for light polarised perpendicular to its chains. With Pu, spin–orbit coupling could lower the edge by anything from almost nothing to about 1.2 eV, and no value from this spectrum is corrected for that. If p, d or f levels of Pu form a band edge, spin–orbit coupling mixes them, which can brighten a weak or forbidden transition, though not one that parity forbids, and can shrink the spread between polarisations. r²SCAN+rVV10 misplaces the f levels of Pu, so the transitions from or to them are unreliable.", "The remaining notes are on the crystal's structure and ground state.", "The ground state's moments on plutonium are the spins alone, without the orbital moments that spin–orbit coupling brings. The real moments on plutonium, and their order, may be quite different, or they may vanish.", "The magnetic order is undecided, since the lowest states are too close to rank with confidence."]}, "run_times": {"this_property": ["HSE06 single point with band energies, 2 runs (22 atoms, 18 k-points, bands at 7 k-points, spin-polarised): 25 to 28 min each on 32 vCPUs (Intel Xeon).", "PBEsol+U single point, 2 runs (22 atoms, 4 k-points, spin-polarised): 30 to 47 s each on 4 vCPUs (Intel Xeon).", "PBEsol+U search for the lowest filling of the orbitals (22 atoms, 4 k-points, spin-polarised, light settings): 2.0 min on 4 vCPUs (Intel Xeon).", "r²SCAN+rVV10 single point with independent-particle optics, 2 runs (22 atoms, 64 k-points, spin-polarised): 2.1 min (1 k-point for the optics, 53 empty bands) and 57 min (144 empty bands, k·p interpolation between the k-points) on 16 vCPUs (Intel Xeon).", "Together these used 44 vCPU-hours."]}}